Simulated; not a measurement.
{"material": "amorphous B₃₇Si₃₂Y₃₁ oxide", "nominal_atomic_percent": {"B": 13.91, "O": 62.41, "Si": 12.03, "Y": 11.65}, "how_its_cells_were_made": "The learned potential PET-MAD-S 1.6 cooled 6 melts of about 102 atoms (starting temperature 3600 to 4400 K) at 100 to 120 K/ps, with its pressure corrected to DFT's, to 45% of their starting temperature, and then to 300 K in a few ps. VASP, in r²SCAN+rVV10 without spin, then relaxed each glass's atoms and volume at 0 K. Springs kept the hot anions from pairing. So fast a quench leaves more disorder than a real glass has, and the composition may really crystallise or unmix.", "cell": "Number 6 of 6. One cell's values scatter about the glass's.", "atoms_in_the_cell": {"B": 14, "O": 63, "Si": 12, "Y": 12}, "structure": {"method": "A learned potential's quench, last relaxed in r²SCAN+rVV10 by our DFT code.", "cubic_cell_side_angstrom": 10.769, "positions_angstrom": {"B": [[2.2, 1.65, 3.0], [5.55, 8.6, 5.98], [8.97, 5.91, 5.41], [6.23, 4.37, 3.63], [2.35, 3.9, 2.1], [4.42, 10.62, 6.16], [7.65, 8.34, 8.82], [4.61, 4.2, 7.16], [9.81, 7.45, 1.44], [7.09, 7.05, 6.71], [6.93, 6.31, 9.88], [2.14, 7.97, 5.04], [2.72, 0.69, 7.83], [8.98, 7.86, 3.79]], "O": [[5.13, 0.48, 5.17], [5.02, 4.94, 3.9], [1.57, 1.06, 7.21], [4.31, 9.26, 6.34], [5.93, 3.13, 0.9], [0.91, 4.23, 4.87], [3.78, 5.09, 7.87], [0.76, 3.23, 8.47], [8.63, 3.19, 8.64], [9.42, 6.69, 4.28], [3.08, 6.09, 10.32], [6.68, 9.41, 6.16], [1.84, 1.17, 1.76], [10.29, 2.51, 6.29], [4.45, 9.58, 10.66], [10.43, 0.23, 0.58], [4.1, 9.72, 2.7], [6.46, 10.05, 1.62], [9.77, 2.52, 3.78], [5.92, 3.99, 7.54], [7.59, 6.25, 5.8], [4.77, 7.4, 2.02], [5.71, 7.33, 6.81], [8.02, 5.62, 9.56], [6.92, 4.9, 2.56], [6.74, 7.68, 9.67], [7.98, 1.36, 10.34], [0.74, 6.65, 8.34], [5.5, 8.29, 4.45], [1.62, 7.02, 5.88], [8.03, 0.87, 5.19], [8.99, 4.5, 5.15], [4.44, 1.01, 1.14], [3.88, 0.67, 7.14], [8.19, 9.51, 9.1], [7.32, 1.16, 7.73], [4.45, 2.71, 9.63], [0.79, 9.76, 2.7], [9.92, 6.11, 6.58], [8.99, 8.05, 2.37], [3.05, 7.52, 4.12], [8.54, 8.92, 4.5], [2.7, 2.91, 3.14], [9.92, 8.08, 0.25], [0.99, 3.81, 1.71], [5.77, 5.66, 10.23], [2.03, 0.89, 4.12], [7.95, 7.7, 7.63], [10.4, 0.1, 4.76], [1.74, 9.26, 5.1], [1.89, 9.6, 0.37], [9.92, 0.94, 8.28], [10.63, 6.34, 1.7], [2.77, 5.17, 2.51], [4.14, 3.5, 6.1], [2.71, 0.41, 9.19], [9.25, 4.1, 0.99], [8.47, 0.62, 2.7], [6.65, 3.12, 4.08], [2.77, 8.5, 9.02], [10.52, 8.74, 6.91], [0.47, 5.13, 10.33], [3.29, 3.49, 0.88]], "Si": [[4.89, 10.23, 1.33], [0.28, 1.95, 7.59], [3.0, 9.79, 9.94], [8.46, 1.57, 8.8], [1.06, 10.37, 4.18], [10.27, 3.55, 5.01], [0.98, 10.63, 1.32], [9.21, 1.01, 4.1], [0.29, 7.26, 6.9], [10.67, 4.8, 1.07], [4.51, 2.46, 0.45], [4.34, 8.19, 3.31]], "Y": [[4.39, 7.0, 8.84], [9.9, 4.93, 8.55], [8.71, 9.91, 6.72], [6.66, 3.63, 9.54], [6.76, 10.13, 3.96], [6.22, 2.23, 6.05], [4.81, 5.37, 1.63], [2.54, 4.14, 9.54], [2.94, 4.84, 4.69], [8.52, 10.11, 0.55], [7.91, 2.96, 2.11], [1.22, 7.32, 10.33]]}}, "density": {"method": "The volume that VASP's r²SCAN+rVV10 gave after the learned potential's quench.", "known_error": "It was 4% from the measured density (root mean square) in 45 oxide glasses and dense films.", "g_per_cm3": 3.41}, "thermal_conductivity": {"method": "Calculated by the harmonic theory of Allen and Feldman, in r²SCAN+rVV10 without spin, by our plane-wave PAW DFT code. That relaxed the cell's atoms again at its volume, to 0.003 eV/Å, and found its force constants by perturbation theory, at 500 eV and Γ. They were interpolated to 4×4×4 wavevectors, with the long-ranged forces of the Born charges. A mode's diffusivity sums its couplings to the others by the heat flux, and we gave that sum's delta function a Gaussian's standard deviation of 1.5 meV, which is four spacings of the lower half of the modes. The modes have Bose–Einstein statistics, and the structure is frozen at every temperature. Anharmonicity, the long free paths of sound waves, any electrons' heat and a film's interfaces are left out.", "known_error": "It usually reads low, and it failed its check on films. For about 55 bulk oxide glasses at room temperature, it gave a median 0.8 of the measured value, and 0.65 to 1.1 for eight in ten. About a quarter of those were measured as diffusivities, which we multiplied by our own heat capacities. For 19 oxide and nitride films the median was 0.8 too, but that range was 0.5 to 1.6, and it predicted the changes between one laboratory's films no better than assuming none. In–Zn and In–Ga–Zn oxides read 0.45 to 0.75, and no oxide of Hf or Zr could be checked. Other temperatures are nearly unchecked, and the cold values can be much lower still, as Si₃N₄'s was at 100 K.", "cautions": ["Some of these results are doubtful; see the notes after them."], "at_300_k_w_per_m_k": 0.69, "along_x_y_and_z_at_300_k_w_per_m_k": [0.719, 0.654, 0.696], "by_temperature_w_per_m_k": {"100 K": 0.377, "150 K": 0.501, "200 K": 0.585, "250 K": 0.645, "300 K": 0.69, "400 K": 0.752, "500 K": 0.791, "600 K": 0.818}, "notes_on_the_results": {"cautions": ["In this cell, some interpolated modes away from Γ are imaginary, and are left out.", "In this cell, halving or doubling the Gaussian changes the value at 100 K by 16%."]}}, "dielectric_response": {"method": "Perturbation theory in r²SCAN+rVV10 by our DFT code, on a shifted 2×2×2 mesh, with the ions' part from the harmonic modes at Γ. One soft mode can dominate that part in a cell.", "known_error": "These weren't themselves checked against measurements. In 356 oxide cells both constants were a median 2% above those of a method in VASP, whose static constant erred by about 25% against measured oxides. That one was 1.6 to 1.8 times too high for five of nine films with much La or Zr, and only 0.4 to 0.6 of the four highest measured constants, those of Nb₂O₅, SrTa₂O₆, LaLuO₃ and a bismuth borate.", "electronic_dielectric_constant": 2.84, "static_dielectric_constant": 9.08, "mean_born_charges_e": {"B": 2.26, "O": -1.81, "Si": 3.27, "Y": 3.62}}, "run_times": ["r²SCAN+rVV10 relaxation, perturbation theory with a field and Allen–Feldman sums in our DFT code (101 atoms): 432 s on 16 vCPUs (AMD EPYC)."]}